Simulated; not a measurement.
{"property": "capture of carriers at a defect's level", "host": "zinc-blende CdTe", "formula": "CdTe", "space_group": "F-43m", "defect": "vanadium (V, which isn't a vacancy) on a site of Cd", "symbol": "V_Cd", "level": "(+1/0)", "series": ["Capture at the levels of V_Cd in zinc-blende CdTe", "Capture at the (+1/0) level of V_Cd in zinc-blende CdTe, alone and with a neighbouring defect", "Capture at the (+1/0) level of defects on a site of Cd in zinc-blende CdTe", "Capture at the (+1/0) level of V on a cation's site, in several hosts"], "method": "Every value is calculated by DFT, and not measured, in our plane-wave PAW DFT code. Each is under its method's name: the screened hybrid HSE06; DD-r²SCAN, which is r²SCAN with a share of 1/ε∞ = 0.133 of unscreened exact exchange; the middle-range hybrid HISS; or plain r²SCAN, whose gap is too narrow. The cell has 216 sites, on r²SCAN's lattice, with one mean-value k-point and smooth cutoffs centred on 360 eV (HSE06 and HISS) and 540 eV (DD-r²SCAN and r²SCAN). The defect's runs and the band edges take large frozen cores for Cd and Te. Each charge's start came from a search of many sites, shapes and spins in r²SCAN and HSE06. HSE06 relaxed those starts. To find two states that a downhill path joins, one charge's structure is then given the other charge and relaxed. Each method relaxed both states at those spins, and followed each along the line through the minima, with closed shells kept unpolarised. Lower electronic states were searched for at both minima's structures, and not at the other points. The points take a looser SCF tolerance than the default, which moved a test's energy by under 0.2 meV. Where the carrier leaves its orbital on the defect, the difference of the two curves is extended as a straight line. Levels have Kumagai and Oba's correction (Phys. Rev. B 89, 195205), and count from that method's own band edges. The ions beyond the cell are added, as a second vibration that a point charge displaces, to the relaxation energies, Huang–Rhys factors, light, barriers and cross-sections. Cross-sections follow Alkauskas, Yan and Van de Walle (Phys. Rev. B 90, 075202), on each method's anharmonic curves. All take HSE06's electron–phonon coupling with the bands within 26 meV of the edge, uncorrected for the cell's charge, and a point charge's Sommerfeld factor at HSE06's harmonic mean mass. That analysis is by our own code. There is no spin–orbit coupling, dispersion term, vibrational entropy or narrowing of the gap by vibrations.", "lab_check": {"result": "This kind missed most of the marks that were set before it was compared with measurements. Only its levels passed. The figures are HSE06's, mostly for Si, Ge and GaN, and no gate oxide or silicon nitride was checked.", "levels": "Passed in HSE06 and DD-r²SCAN, and missed in the other two. 55 of 57 were found, and missed by 0.13 eV on average (10% of the gap), and by up to 0.67. DD-r²SCAN's missed by 0.13, HISS's by 0.18 and r²SCAN's by 0.28. Differences within a host missed by 0.14 eV, which is 90% of their mean size, though those over 0.2 eV had the right sign in 93% of pairs. The only three in oxides (Ga₂O₃ and ZnO) were all about 0.4 eV too shallow (34 to 71% of their depth). HSE06's gaps of GaN and AlN are 8% too narrow, and the other hybrids' 5 to 16% too wide. Oxides' gaps may be further off.", "relaxation_energies": "Missed. 20 were too large by 0.17 eV on average (53% of the measured mean), as an offset and not a factor, and the other hybrids' were larger still. In GaN about 0.07 eV of that comes from how the measured ones are defined. Changes within a host were good to 28%, and those over 0.1 eV had the right sign in 96% of pairs. Ten phonon energies were 37% too low, largely as they leave out the ions beyond the cell.", "light": "Missed. All 16 energies were too low, by 0.45 eV on average (17%; DD-r²SCAN's missed by 12% and HISS's by 11%) and by up to 1.3 in ZnO, though changes over 0.2 eV within a host all had the right sign. Ten widths in GaN were within 11% on average, but their order was unreliable.", "cross_sections": "Missed badly. 30 of 44 got a value. The 16 that release under three times their relaxation energy were off by a median factor of 10, and by up to 10⁵. The other 14 were off by a median factor of about 6,000, and by up to 10¹⁰ or more, nearly all too low, as were all 7 at attractive centres.", "barriers": "Missed. The cross-sections' own had a value for only 11, which missed by 0.02 eV on average, or as much as their size. Of the 16 classical barriers on the curves, 8 were under 0.1 eV, and the rest were 0.12 to 2.3 eV. So a high barrier or a small cross-section here doesn't show that the real capture is slow."}, "known_error": "A random sample, of 69 levels of 25 defects, was repeated in HSE06 in a cell about twice as large, at one k-point. In gaps over 2 eV the levels moved by 0.3% of the gap on average, the relaxation energies by 1.5% of their mean and the barriers by 5% of theirs. In narrower gaps those were 1.3%, 7% and 27%, the last mostly in a few cases. Cross-sections typically moved under twofold, but at worst by over 10⁵ (in Ge). By the later, fuller set of those repeats, about one in nine distances between the minima, and one in seven Huang–Rhys factors, moved by 10% or more. Searching 26 crossings in all coordinates changed their barriers by about 20% of their mean, and lowered 5 by over 0.1 eV. In a small cell, VASP's HSE06 repeated 172 sums of the two relaxation energies to 0.3% of their mean in the wider gaps, and to 0.5% in the narrower. In one more it ended in another electronic state, and was 55% higher. A barrier that rests on an extended curve is rough. Searching 47 defects again, with three times the random moves, found a state that was over 0.1 eV lower at 5 of their 154 stable charges (3%), all in oxides.", "definitions": "Q is the mass-weighted distance along the straight line from the higher charge's minimum (x = 0) to the lower's (x = 1). A charge's relaxation energy is its energy at the other's structure above its own minimum. Its phonon energy is from the cell's curvature along Q about that minimum, and its Huang–Rhys factor counts the phonons in its relaxation. A barrier on the curves is the least classical energy at which the two states meet, with the carrier at its band's edge. Tunnelling or a crossing off the line can make a real activation energy far lower, and a repulsive centre's field adds to it. Marcus's is (released − λ)²/4λ, for the mean relaxation energy λ, where the two are within twofold. A capture is inverted if it releases more than the final charge's relaxation energy. Light's energies are vertical ones, between the level and that band's edge. They're given where they lie in the gap and both charges keep the carrier on the defect, and don't show that it glows. A width is at half height, for a Gaussian. It takes one vibration along the line for all those in the cell, and so is narrower than they would give wherever soft and stiff ones both take part. A cross-section is for direct capture by many phonons alone, into one final structure, and is the coefficient over √(3kT/m), with the density-of-states mass. It leaves out capture through excited or hydrogen-like states, other vibrations, Auger capture and light, so a real one can be far larger. The carrier is taken to be in its band, though many oxides trap holes by themselves. A host's atom between the sites, with an empty site beside it, has sometimes just swung aside by about 1 Å, with its bonds whole. A small v is a vacancy.", "band_gap_eV": {"HSE06": 1.51, "DD-r²SCAN": 1.8, "HISS": 1.85, "r²SCAN": 1.17}, "level_above_valence_band_eV": {"HSE06": 0.61, "DD-r²SCAN": 0.71, "HISS": 0.4, "r²SCAN": 0.65}, "distance_between_the_minima_u½Å": {"HSE06": 4.54, "DD-r²SCAN": 4.56, "HISS": 4.4, "r²SCAN": 4.57}, "longest_move_of_an_atom_Å": {"HSE06": 0.25, "DD-r²SCAN": 0.25, "HISS": 0.25, "r²SCAN": 0.25}, "part_of_each_relaxation_energy_from_ions_beyond_the_cell_eV": 0.04, "states": [{"charge": 1, "net_spin_μB": 2, "structure_in_HSE06": "One V lies on a 4-fold site of Cd, with 4 Te at 2.68 Å.", "relaxation_energy_eV": {"HSE06": 0.32, "DD-r²SCAN": 0.32, "HISS": 0.36, "r²SCAN": 0.27}, "phonon_energy_meV": {"HSE06": 11, "DD-r²SCAN": 11, "HISS": 12, "r²SCAN": 10}, "Huang_Rhys_factor": {"HSE06": 28.0, "DD-r²SCAN": 28.0, "HISS": 29.0, "r²SCAN": 26.0}}, {"charge": 0, "net_spin_μB": 3, "structure_in_HSE06": "One V lies on a 4-fold site of Cd, with 4 Te at 2.78 Å.", "relaxation_energy_eV": {"HSE06": 0.32, "DD-r²SCAN": 0.33, "HISS": 0.37, "r²SCAN": 0.27}, "phonon_energy_meV": {"HSE06": 11, "DD-r²SCAN": 11, "HISS": 12, "r²SCAN": 10}, "Huang_Rhys_factor": {"HSE06": 28.0, "DD-r²SCAN": 29.0, "HISS": 30.0, "r²SCAN": 26.0}}], "electron_capture": {"reaction": "V_Cd(+1) + e⁻ → V_Cd(0)", "centre": "attractive", "energy_released_eV": {"HSE06": 0.9, "DD-r²SCAN": 1.09, "HISS": 1.44, "r²SCAN": 0.52}, "barrier_rests_on_an_extended_curve_in": "HSE06, DD-r²SCAN, HISS and r²SCAN", "barrier_on_the_curves_eV": {"HSE06": 0.26, "DD-r²SCAN": 0.44, "HISS": 0.79, "r²SCAN": 0.06}, "Marcus's_barrier_eV": {"HSE06": 0.26, "DD-r²SCAN": 0.45, "HISS": 0.79, "r²SCAN": 0.06}, "emitted_light_eV": {"HSE06": 0.58, "DD-r²SCAN": 0.76, "HISS": 1.07, "r²SCAN": 0.25}, "its_width_at_0_K_eV": {"HSE06": 0.15, "DD-r²SCAN": 0.15, "HISS": 0.16, "r²SCAN": 0.13}, "absorbed_light_that_frees_the_carrier_eV": {"HSE06": 1.22, "DD-r²SCAN": 1.42, "HISS": 1.81, "r²SCAN": 0.79}, "doubts_on_the_cross_section": "An attractive centre often captures much faster through its hydrogen-like states.", "direct_multiphonon_cross_section_at_300_K_cm²": {"HSE06": 3.7e-19, "DD-r²SCAN": 7.4e-22, "HISS": "under 1e-24", "r²SCAN": 3.3e-16}, "in_HSE06": {"coupling_eV_per_u½Å": 0.0015, "coupling_taken_at": "V_Cd(0)", "Sommerfeld_factor_at_300_K": 4.8, "coefficient_at_300_K_cm³_per_s": 1.4e-11, "cross_section_cm²": {"150 K": 8.7e-22, "450 K": 4e-18}, "its_activation_energy_near_300_K_eV": 0.18}}, "hole_capture": {"reaction": "V_Cd(0) + h⁺ → V_Cd(+1)", "centre": "neutral", "energy_released_eV": {"HSE06": 0.61, "DD-r²SCAN": 0.71, "HISS": 0.4, "r²SCAN": 0.65}, "barrier_on_the_curves_eV": {"HSE06": 0.08, "DD-r²SCAN": 0.13, "HISS": 0.0, "r²SCAN": 0.15}, "Marcus's_barrier_eV": {"HSE06": 0.07, "DD-r²SCAN": 0.11, "HISS": 0.0, "r²SCAN": 0.13}, "emitted_light_eV": {"HSE06": 0.3, "DD-r²SCAN": 0.38, "r²SCAN": 0.38}, "its_width_at_0_K_eV": {"HSE06": 0.14, "DD-r²SCAN": 0.14, "r²SCAN": 0.13}, "absorbed_light_that_frees_the_carrier_eV": {"HSE06": 0.94, "DD-r²SCAN": 1.04, "HISS": 0.78, "r²SCAN": 0.92}, "direct_multiphonon_cross_section_at_300_K_cm²": {"HSE06": 8.5e-16, "DD-r²SCAN": 1.6e-16, "HISS": 6.1e-15, "r²SCAN": 7.6e-17}, "its_range_among_the_hybrids_in_decades": 1.6, "in_HSE06": {"coupling_eV_per_u½Å": 0.0042, "coupling_taken_at": "V_Cd(+1)", "Sommerfeld_factor_at_300_K": 1.0, "coefficient_at_300_K_cm³_per_s": 1.1e-08, "cross_section_cm²": {"150 K": 1.6e-16, "450 K": 1.4e-15}, "its_activation_energy_near_300_K_eV": 0.04}}, "agreement_between_methods": {"the_level_lies": {"in the gap's lower half": "HSE06, DD-r²SCAN and HISS", "in the gap's upper half": "r²SCAN"}, "the_lower_barrier_on_the_curves_is": {"the hole's": "HSE06, DD-r²SCAN and HISS", "the electron's": "r²SCAN"}, "the_electron's_capture_is": {"inverted": "HSE06, DD-r²SCAN, HISS and r²SCAN"}, "the_hole's_capture_is": {"inverted": "HSE06, DD-r²SCAN, HISS and r²SCAN"}, "range_of_λ_among_the_hybrids_as_percent_of_its_mean": 14}, "atoms_in_HSE06": {"orbital_that_takes_the_carrier": "By Löwdin's projections at x = 0.5 and one k-point, which can make like atoms differ, it has 68% on V1 (mostly d) and 14% on Te4 (mostly p), and 1% on the half of the atoms that is furthest from the defect.", "bonds_and_near_distances_that_change_most_Å_from_+1_to_0": ["Te4–V1 2.682 → 2.784", "Te1–V1 2.681 → 2.779", "Te3–V1 2.681 → 2.779", "Te2–V1 2.681 → 2.779", "Cd2–Te2 2.910 → 2.841", "Cd1–Te3 2.910 → 2.841"], "columns": "atom | place at x = 0, in Å from the defect's middle | move to x = 1, in Å | moments at x = 0 and 1, in μB | Bader charges likewise", "nearest_atoms": ["V1 | 0.00 0.00 0.00 | -0.09 0.09 -0.09 | 2.14 2.78 | 1.28 1.14", "Te1 | -1.55 -1.55 1.55 | 0.02 -0.04 0.04 | -0.03 0.03 | -0.73 -0.74", "Te2 | 1.55 1.55 1.55 | 0.05 -0.02 0.05 | -0.03 0.03 | -0.73 -0.74", "Te3 | 1.55 -1.54 -1.55 | 0.04 -0.04 0.02 | -0.03 0.03 | -0.73 -0.74", "Te4 | -1.55 1.55 -1.55 | -0.15 0.14 -0.15 | -0.03 0.03 | -0.73 -0.79", "Cd1 | 3.27 -3.27 0.03 | 0.00 0.00 -0.01 | 0.00 0.01 | 0.63 0.62", "Cd2 | 3.27 -0.03 3.27 | 0.00 0.01 0.00 | 0.00 0.01 | 0.63 0.62", "Cd3 | 3.27 0.04 -3.28 | -0.03 -0.06 0.04 | 0.00 0.00 | 0.63 0.62"]}, "curves_in_HSE06": {"columns": "x | Q in u½Å | the cell's energy in eV above its own minimum, of V_Cd(+1) | of V_Cd(0). Brackets mark a point that the curve leaves out, as one charge's electrons are changing their state there or before it, and a dash one that wasn't obtained.", "points": ["-3.06 | -13.91 | 2.597 | –", "-2.24 | -10.18 | 1.398 | –", "-1.47 | -6.66 | 0.600 | (1.442)", "-0.71 | -3.23 | 0.141 | 0.823", "0.00 | 0.00 | 0.000 | 0.283", "0.25 | 1.14 | 0.017 | 0.160", "0.50 | 2.27 | 0.069 | 0.071", "0.75 | 3.41 | 0.155 | 0.018", "1.00 | 4.54 | 0.274 | 0.000", "1.70 | 7.73 | 0.783 | 0.139", "2.46 | 11.17 | (1.335) | 0.596", "3.24 | 14.73 | – | 1.394", "4.08 | 18.52 | – | 2.593"]}, "host_crystal": {"primitive_cell_Å": ["3.2787 -3.2787 0.0000", "-3.2787 0.0000 -3.2787", "3.2787 3.2787 0.0000"], "supercell_matrix": [[-3, -6, -3], [-3, 0, 3], [-3, 0, -3]], "nearest_image_Å": 19.7, "means_over_directions_in_r²SCAN": {"optical_permittivity": 7.52, "static_permittivity": 10.7, "mean_longitudinal_optical_phonon_meV": 20}, "masses_of_one_band_and_valley_in_HSE06": {"electron": {"density_of_states": 0.097, "harmonic_mean": 0.097}, "hole": {"density_of_states": 0.79, "harmonic_mean": 0.22}}}, "run_times": ["HSE06 relaxation and search for lower electronic states in our DFT code, 3 runs (216 atoms): 60 to 154 s each on one H100.", "HSE06 in our DFT code: both charges' relaxations, the points of both curves, and the searches for lower electronic states (216 atoms): 885 s on one H100.", "HSE06 relaxation of the perfect supercell, and band edges in the primitive cell, in our DFT code (216 atoms): 21 s on one H100.", "HSE06 electron–phonon couplings with the band edges in our DFT code (216 atoms): 629 s on one H100.", "DD-r²SCAN in our DFT code: both charges' relaxations, the points of both curves, and the searches for lower electronic states (216 atoms): 1,967 s on one H100.", "DD-r²SCAN relaxation of the perfect supercell, and band edges in the primitive cell, in our DFT code (216 atoms): 25 s on one H100.", "HISS in our DFT code: both charges' relaxations, the points of both curves, and the searches for lower electronic states (216 atoms): 1,072 s on one H100.", "HISS relaxation of the perfect supercell, and band edges in the primitive cell, in our DFT code (216 atoms): 56 s on one H100.", "r²SCAN in our DFT code: both charges' relaxations, the points of both curves, and the searches for lower electronic states (216 atoms): 9,513 s on 32 vCPUs (Intel Xeon 6975P-C).", "r²SCAN relaxation of the perfect supercell, and band edges in the primitive cell, in our DFT code (216 atoms): 107 s on 32 vCPUs (Intel Xeon)."]}